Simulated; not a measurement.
{"formula": "AgInHfS4", "space_group": "Imma", "property": "orbital make-up of the electronic states", "method": {"name": "r²SCAN, with Löwdin's projections of the states", "program": "our DFT code", "known_error": "In our tests on 61 crystals, our DFT code and VASP agreed within 0.05 eV on a centre and 1 point on a share nine times in ten, but another choice of orbitals often changes a share by 10 to 60% of itself, and typically moves a centre by 0.1 eV, or by 0.3 for an early metal's d and 0.7 for a metal's p."}, "notes": ["Our DFT code projects the states on free atoms' orbitals, made orthogonal by Löwdin's method, and our own script averages over energy, so counts and shares are approximate.", "A shell's centre is the mean energy of the middle 80% of its filled states, over all its element's atoms, and its marks are the means around their 10% and 90% points. Its count includes its share of the bonds, so a formally empty shell has one too.", "Energies are from the valence-band top, and states are counted down to −12 eV, or −17 for In 5s, In 5p, Hf 5d and S 3p. A shell may have gaps between its marks, so its centre is a mean and needn't be a level. Weight in a distant band can pull a mark far out, and the centre too.", "The shares of the highest filled and the lowest empty state are means over any states that are degenerate with them. Those within 0.3 eV can differ, since a flatter band nearby can outweigh that state.", "The rest of the states lies in shells that aren't named, such as most elements' outer s, or in no orbital, as between the atoms. Most metals' empty p shells aren't projected on, so their neighbours' counts and shares take in part of that weight.", "These states are calculated without spin–orbit coupling, which would split Hf 5d and In 5p.", "The remaining notes are on the crystal's structure and ground state.", "r²SCAN puts Cu's and Ag's filled d levels too high, so such a compound's gap is typically 0.6 to 1.1 eV too narrow, and can close."], "values": {"filled_shells": {"Ag 4d": {"electrons_per_atom": 9.8, "centre_eV": -2.89, "lower_mark_eV": -4.2, "upper_mark_eV": -1.0}, "In 5s": {"electrons_per_atom": 0.9, "centre_eV": -6.31, "lower_mark_eV": -13.1, "upper_mark_eV": -3.0}, "In 5p": {"electrons_per_atom": 1.5, "centre_eV": null, "lower_mark_eV": null, "upper_mark_eV": -2.0}, "Hf 5d": {"electrons_per_atom": 2.5, "centre_eV": null, "lower_mark_eV": null, "upper_mark_eV": -1.3}, "S 3p": {"electrons_per_atom": 4.7, "centre_eV": -2.71, "lower_mark_eV": -4.9, "upper_mark_eV": -0.7}}, "shares_within_0.3_eV_of_the_valence_band_top_percent": {"S 3p": 74, "Ag 4d": 21, "Hf 5d": 2, "the rest": 3}, "shares_within_0.3_eV_of_the_conduction_band_bottom_percent": {"Hf 5d": 47, "In 5s": 27, "S 3p": 15, "Ag 4d": 1, "the rest": 10}, "shares_of_the_highest_filled_state_percent": {"S 3p": 76, "Ag 4d": 22, "the rest": 2}, "shares_of_the_lowest_empty_state_percent": {"Hf 5d": 45, "In 5s": 31, "S 3p": 13, "the rest": 11}}, "structure": {"cell": {"a": 7.488, "b": 7.605, "c": 11.055}, "sites": [["Ag", "4e", 0, 0.25, 0.6219], ["In", "4a", 0, 0, 0], ["Hf", "4c", 0.25, 0.25, 0.25], ["S", "8h", 0, 0.0212, 0.2471], ["S", "8i", 0.2347, 0.25, 0.0169]], "relaxed_in": "r²SCAN", "starting_structure": "a calculated one from the Alexandria database"}, "ground_state": {"method": "r²SCAN", "program": "our DFT code", "energy_above_hull_meV_per_atom": 17, "magnetic_order": "none"}, "notes_on_the_results": {"notes": ["Part of In 5p lies far down, among the s bands, which pull its lower mark down to −13.0 eV, and can pull its centre too, which comes out at −6.61 eV, so neither is given as a value.", "Part of Hf 5d lies far down, among the s bands, which pull its lower mark down to −11.7 eV, and can pull its centre too, which comes out at −4.00 eV, so neither is given as a value."]}, "run_times": {"this_property": ["Our DFT code, r²SCAN single point with density of states (14 atoms, 6×6×6 k-mesh, 10×10×10 k-mesh for the density of states): 35 s on 16 vCPUs (AMD EPYC)."]}}